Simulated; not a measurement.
{"formula": "C16H14O4", "space_group": "Cc", "property": "orbital make-up of the electronic states", "method": {"name": "r²SCAN+rVV10, with Löwdin's projections of the states", "program": "our DFT code", "known_error": "In our tests on 61 crystals, our DFT code and VASP agreed within 0.05 eV on a centre and 1 point on a share nine times in ten, but another choice of orbitals often changes a share by 10 to 60% of itself, and typically moves a centre by 0.1 eV, or by 0.3 for an early metal's d and 0.7 for a metal's p."}, "notes": ["Our DFT code projects the states on free atoms' orbitals, made orthogonal by Löwdin's method, and our own script averages over energy, so counts and shares are approximate.", "A shell's centre is the mean energy of the middle 80% of its filled states, over all its element's atoms, and its marks are the means around their 10% and 90% points. Its count includes its share of the bonds, so a formally empty shell has one too.", "What a shell has below the lowest energy that is counted, as in the 2s bands of N, O and F, is left out, so its count can be short.", "Energies are from the valence-band top, and states are counted down to −12 eV. A shell may have gaps between its marks, so its centre is a mean and needn't be a level. Weight in a distant band can pull a mark far out, and the centre too.", "The shares of the highest filled and the lowest empty state are means over any states that are degenerate with them. Those within 0.3 eV can differ, since a flatter band nearby can outweigh that state.", "The rest of the states lies in shells that aren't named, such as most elements' outer s, or in no orbital, as between the atoms.", "The remaining notes are on the crystal's structure and ground state.", "In a crystal of molecules, the gap in r²SCAN+rVV10 was typically 35 to 45% narrower than by G₀W₀ in our tests."], "structure": {"cell": {"a": 15.691, "b": 11.028, "c": 7.695, "beta": 113.85}, "sites": [["C", "4a", 0, 0.0185, 0], ["C", "4a", 0.0008, 0.3318, 0.7385], ["C", "4a", 0.0961, 0.346, 0.8802], ["C", "4a", 0.1173, 0.4349, 0.0205], ["C", "4a", 0.1205, 0.1263, 0.2452], ["C", "4a", 0.1446, 0.2215, 0.3767], ["C", "4a", 0.1674, 0.2708, 0.8766], ["C", "4a", 0.1885, 0.0449, 0.2409], ["C", "4a", 0.208, 0.4504, 0.1539], ["C", "4a", 0.2362, 0.2333, 0.5041], ["C", "4a", 0.2576, 0.2839, 0.009], ["C", "4a", 0.2795, 0.0572, 0.3723], ["C", "4a", 0.2782, 0.3746, 0.148], ["C", "4a", 0.3045, 0.1511, 0.5058], ["C", "4a", 0.3957, 0.4793, 0.4036], ["C", "4a", 0.3997, 0.1653, 0.6472], ["H", "4a", 0.0215, 0.0676, 0.576], ["H", "4a", 0.0304, 0.0262, 0.8951], ["H", "4a", 0.0621, 0.4922, 0.0248], ["H", "4a", 0.0911, 0.2849, 0.373], ["H", "4a", 0.1503, 0.2021, 0.7671], ["H", "4a", 0.1709, 0.026, 0.635], ["H", "4a", 0.2226, 0.4815, 0.7635], ["H", "4a", 0.2555, 0.3071, 0.6061], ["H", "4a", 0.3142, 0.2275, 0.0086], ["H", "4a", 0.3329, -0.0055, 0.3726], ["H", "4a", 0.365, 0.4667, 0.5073], ["H", "4a", 0.3717, 0.4335, 0.8322], ["H", "4a", 0.4116, 0.2457, 0.7405], ["H", "4a", 0.4472, 0.1182, 0.2687], ["O", "4a", 0.0292, 0.1187, 0.1286], ["O", "4a", 0.3689, 0.3825, 0.2695], ["O", "4a", 0.4635, 0.0956, 0.6691], ["O", "4a", 0.4792, 0.2301, 0.0951]], "relaxed_in": "r²SCAN+rVV10", "starting_structure": "a measured one from the Crystallography Open Database"}, "values": {"filled_shells": {"C 2p": {"electrons_per_atom": 2.7, "centre_eV": -4.92, "lower_mark_eV": -9.5, "upper_mark_eV": -0.9}, "H 1s": {"electrons_per_atom": 0.7, "centre_eV": -5.69, "lower_mark_eV": -9.9, "upper_mark_eV": -2.0}, "O 2p": {"electrons_per_atom": 4.5, "centre_eV": -3.82, "lower_mark_eV": -8.1, "upper_mark_eV": -0.2}}, "shares_within_0.3_eV_of_the_valence_band_top_percent": {"O 2p": 47, "C 2p": 45, "H 1s": 6, "the rest": 2}, "shares_within_0.3_eV_of_the_conduction_band_bottom_percent": {"C 2p": 73, "O 2p": 23, "H 1s": 1, "the rest": 4}, "shares_of_the_highest_filled_state_percent": {"C 2p": 50, "O 2p": 44, "H 1s": 5, "the rest": 2}, "shares_of_the_lowest_empty_state_percent": {"C 2p": 72, "O 2p": 24, "H 1s": 1, "the rest": 3}}, "ground_state": {"method": "r²SCAN+rVV10", "program": "our DFT code", "energy_above_hull_meV_per_atom": 235, "magnetic_order": "none"}, "notes_on_the_results": {"notes": ["The remaining notes are on the crystal's structure and ground state.", "Its volume ends 5% smaller than in the measured structure from which it began. The calculation leaves out thermal and zero-point expansion."]}, "run_times": {"this_property": ["Our DFT code, r²SCAN+rVV10 single point with density of states (68 atoms, 36 k-points, 392-point k-mesh for the density of states): 5.4 min on 16 vCPUs (Intel Xeon)."]}}